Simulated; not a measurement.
{"formula": "Ba3Al2Bi4", "space_group": "C2/c", "property": "effective masses", "method": {"name": "r²SCAN+rVV10 without spin–orbit coupling or phonons, as the bare bands' conductivity masses, averaged over each edge's carriers at 300 K", "program": "The DFT code and BoltzTraP2 26.3.1", "known_error": "In our tests on two lead chalcogenides, of whose gaps spin–orbit coupling takes much, masses without it were about four times the measured ones or more."}, "notes": ["A carrier's mass is the harmonic mean over directions.", "The distance to the next band is the least at one k-point, among the states within 0.1 eV of the edge.", "Coordinates of k are in the reciprocal axes of the conventional cell.", "The remaining notes are on the crystal's structure and ground state.", "The ground state's two gaps alone don't show whether spin–orbit coupling has inverted the bands.", "Without spin–orbit coupling, the gap in r²SCAN+rVV10 of a compound of Pb, Bi or Po can be far wider than the real one, as it is in PbTe and Bi₂Te₃.", "With spin–orbit coupling a gap in r²SCAN+rVV10 is usually too narrow, unless the bands are inverted, so it needn't be nearer the real one than the gap without."], "caution": "Some of these results are doubtful; see the notes after them.", "structure": {"cell": {"a": 14.538, "b": 11.579, "c": 8.141, "beta": 97}, "sites": [["Ba", "4e", 0, 0.0994, 0.25], ["Ba", "8f", 0.1409, 0.3806, 0.6154], ["Al", "8f", 0.2034, 0.1244, 0.94], ["Bi", "8f", 0.1073, 0.3168, 0.0324], ["Bi", "8f", 0.165, 0.0784, 0.6015]], "relaxed_in": "r²SCAN+rVV10", "starting_structure": "a calculated one from the Alexandria database"}, "values": {"electron_mass_mₑ": 0.43, "electron_masses_by_direction_mₑ": {"along c": 0.28, "along b": 0.35, "normal to the bc plane": 2.5}, "electron_density_of_states_mass_mₑ": 0.91, "effective_density_of_conduction_states_at_300_K_per_cm3": 2.2e+19, "conduction_bottom_at": "near k = (0.56, 0, 0)", "distance_to_the_next_conduction_band_eV": 0.16, "hole_mass_mₑ": 0.24, "hole_masses_by_direction_mₑ": {"at 27° from the normal to the ab plane": 0.097, "along [10−1]": 0.86, "along b": 1.0}, "hole_density_of_states_mass_mₑ": 0.41, "effective_density_of_valence_states_at_300_K_per_cm3": 6.5e+18, "valence_top_at": "Γ", "distance_to_the_next_valence_band_eV": 0.33}, "ground_state": {"method": "r²SCAN+rVV10", "program": "dft", "energy_above_hull_meV_per_atom": 30, "magnetic_order": "none"}, "notes_on_the_results": {"notes": ["Spin–orbit coupling, which is left out, takes much of HSE06's gap, so the real masses may be far from these, and even several times lighter.", "Spin–orbit coupling may invert these bands, which would make these masses false."]}, "run_times": {"this_property": ["r²SCAN+rVV10 single point with band energies, 7 runs (18 atoms, 36 k-points): from 5 s (bands at 1 k-point) to 37 s (bands at 320 k-points) on 16 vCPUs (AMD EPYC), summing to 2.8 min.", "BoltzTraP2, band interpolation and Boltzmann transport (18 atoms, 7 bands, 710 irreducible k-points): 17 s on 4 vCPUs (AMD EPYC).", "Together these used 46 vCPU-minutes."]}}